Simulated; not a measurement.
{"formula": "Tl(IO3)3", "space_group": "R-3", "property": "infrared spectrum", "method": {"name": "r²SCAN+rVV10, from the harmonic vibrations at Γ and the Born charges, with the response to a field in r²SCAN", "program": "dft", "known_error": "In our tests of r²SCAN on 200 measured infrared and Raman lines of 41 crystals, half of the frequencies were within 1.6% and nine in ten within 7%, soft ones worst, but no intensity was compared with a measurement."}, "notes": ["By symmetry, the optical modes are 13Ag + 13Eg, seen in Raman spectra alone; and 12Au + 12Eu, seen in infrared spectra alone.", "Only a few kinds of bond are examined in naming a mode's motion, so it may also stretch others.", "The lines are at their harmonic, transverse frequencies. Stability away from Γ wasn't calculated. Intensities are areas, averaged over directions and for a mole of the formula as it's written. A relative one has the largest as 100, and is null where symmetry forbids the line. Brackets give the direction of the field that is absorbed. Only the main shares of the kinetic energy are given.", "The values leave out spin–orbit coupling.", "The remaining notes are on the crystal's structure and ground state.", "The gap in r²SCAN+rVV10 is typically 20 to 30% too narrow, by our tests."], "values": {"infrared_active_lines": 24, "strongest_line_cm-1": 680, "its_intensity_km_per_mol": 2643, "total_intensity_km_per_mol": 8387, "highest_polar_longitudinal_frequency_cm-1": 814, "lines": [{"frequency_cm-1": 55, "symmetry": "Eg", "relative_intensity": null, "raman_active": true, "kinetic_energy": "I 65%, O 25%", "motion": "shifts IO₃ groups"}, {"frequency_cm-1": 57, "symmetry": "Ag", "relative_intensity": null, "raman_active": true, "kinetic_energy": "Tl 69%, I 20%"}, {"frequency_cm-1": 62, "symmetry": "Au (∥ c)", "relative_intensity": 0, "raman_active": false, "kinetic_energy": "I 53%, Tl 34%", "motion": "shifts IO₃ groups"}, {"frequency_cm-1": 67, "symmetry": "Eg", "relative_intensity": null, "raman_active": true, "kinetic_energy": "Tl 54%, I 34%"}, {"frequency_cm-1": 78, "symmetry": "Eu (⊥ c)", "relative_intensity": 15, "raman_active": false, "kinetic_energy": "Tl 35%, I 33%, O 32%"}, {"frequency_cm-1": 82, "symmetry": "Au (∥ c)", "relative_intensity": 0, "raman_active": false, "kinetic_energy": "O 60%, I 39%"}, {"frequency_cm-1": 88, "symmetry": "Ag", "relative_intensity": null, "raman_active": true, "kinetic_energy": "I 67%, O 28%", "motion": "shifts IO₃ groups"}, {"frequency_cm-1": 96, "symmetry": "Eg", "relative_intensity": null, "raman_active": true, "kinetic_energy": "O 50%, I 37%", "motion": "shifts IO₃ groups"}, {"frequency_cm-1": 102, "symmetry": "Eu (⊥ c)", "relative_intensity": 4, "raman_active": false, "kinetic_energy": "I 67%, O 24%", "motion": "shifts IO₃ groups"}, {"frequency_cm-1": 119, "symmetry": "Au (∥ c)", "relative_intensity": 0, "raman_active": false, "kinetic_energy": "I 57%, Tl 22%, O 20%", "motion": "shifts IO₃ groups"}, {"frequency_cm-1": 121, "symmetry": "Eu (⊥ c)", "relative_intensity": 5, "raman_active": false, "kinetic_energy": "I 61%, O 28%", "motion": "shifts IO₃ groups"}, {"frequency_cm-1": 124, "symmetry": "Ag", "relative_intensity": null, "raman_active": true, "kinetic_energy": "O 55%, I 36%", "motion": "shifts IO₃ groups"}, {"frequency_cm-1": 126, "symmetry": "Eg", "relative_intensity": null, "raman_active": true, "kinetic_energy": "I 61%, O 35%", "motion": "shifts IO₃ groups"}, {"frequency_cm-1": 138, "symmetry": "Ag", "relative_intensity": null, "raman_active": true, "kinetic_energy": "I 72%, O 28%", "motion": "shifts IO₃ groups"}, {"frequency_cm-1": 143, "symmetry": "Au (∥ c)", "relative_intensity": 2, "raman_active": false, "kinetic_energy": "O 77%, I 22%"}, {"frequency_cm-1": 150, "symmetry": "Eg", "relative_intensity": null, "raman_active": true, "kinetic_energy": "O 58%, I 33%"}, {"frequency_cm-1": 172, "symmetry": "Ag", "relative_intensity": null, "raman_active": true, "kinetic_energy": "O 66%, I 30%", "motion": "turns IO₃ groups"}, {"frequency_cm-1": 172, "symmetry": "Eu (⊥ c)", "relative_intensity": 5, "raman_active": false, "kinetic_energy": "O 89%", "motion": "turns IO₃ groups"}, {"frequency_cm-1": 200, "symmetry": "Au (∥ c)", "relative_intensity": 1, "raman_active": false, "kinetic_energy": "O 94%", "motion": "turns IO₃ groups"}, {"frequency_cm-1": 208, "symmetry": "Eu (⊥ c)", "relative_intensity": 4, "raman_active": false, "kinetic_energy": "O 91%", "motion": "turns IO₃ groups"}, {"frequency_cm-1": 219, "symmetry": "Eg", "relative_intensity": null, "raman_active": true, "kinetic_energy": "O 95%", "motion": "turns IO₃ groups"}, {"frequency_cm-1": 220, "symmetry": "Ag", "relative_intensity": null, "raman_active": true, "kinetic_energy": "O 73%, I 17%", "motion": "turns IO₃ groups"}, {"frequency_cm-1": 250, "symmetry": "Ag", "relative_intensity": null, "raman_active": true, "kinetic_energy": "O 91%", "motion": "turns IO₃ groups"}, {"frequency_cm-1": 254, "symmetry": "Eu (⊥ c)", "relative_intensity": 7, "raman_active": false, "kinetic_energy": "O 67%, I 25%", "motion": "turns IO₃ groups"}, {"frequency_cm-1": 257, "symmetry": "Au (∥ c)", "relative_intensity": 0, "raman_active": false, "kinetic_energy": "O 69%, I 28%"}, {"frequency_cm-1": 266, "symmetry": "Eg", "relative_intensity": null, "raman_active": true, "kinetic_energy": "O 78%, I 16%", "motion": "turns IO₃ groups"}, {"frequency_cm-1": 307, "symmetry": "Ag", "relative_intensity": null, "raman_active": true, "kinetic_energy": "O 92%", "motion": "bends IO₃ groups"}, {"frequency_cm-1": 321, "symmetry": "Eu (⊥ c)", "relative_intensity": 26, "raman_active": false, "kinetic_energy": "O 90%", "motion": "bends IO₃ groups"}, {"frequency_cm-1": 353, "symmetry": "Au (∥ c)", "relative_intensity": 11, "raman_active": false, "kinetic_energy": "O 89%", "motion": "bends IO₃ groups"}, {"frequency_cm-1": 357, "symmetry": "Eg", "relative_intensity": null, "raman_active": true, "kinetic_energy": "O 90%", "motion": "bends IO₃ groups"}, {"frequency_cm-1": 363, "symmetry": "Au (∥ c)", "relative_intensity": 5, "raman_active": false, "kinetic_energy": "O 87%", "motion": "bends IO₃ groups"}, {"frequency_cm-1": 366, "symmetry": "Eu (⊥ c)", "relative_intensity": 2, "raman_active": false, "kinetic_energy": "O 95%", "motion": "bends IO₃ groups"}, {"frequency_cm-1": 370, "symmetry": "Ag", "relative_intensity": null, "raman_active": true, "kinetic_energy": "O 91%", "motion": "bends IO₃ groups"}, {"frequency_cm-1": 379, "symmetry": "Eg", "relative_intensity": null, "raman_active": true, "kinetic_energy": "O 91%", "motion": "bends IO₃ groups"}, {"frequency_cm-1": 393, "symmetry": "Eu (⊥ c)", "relative_intensity": 10, "raman_active": false, "kinetic_energy": "O 94%", "motion": "bends IO₃ groups"}, {"frequency_cm-1": 408, "symmetry": "Ag", "relative_intensity": null, "raman_active": true, "kinetic_energy": "O 93%", "motion": "bends IO₃ groups"}, {"frequency_cm-1": 413, "symmetry": "Eg", "relative_intensity": null, "raman_active": true, "kinetic_energy": "O 96%", "motion": "bends IO₃ groups"}, {"frequency_cm-1": 421, "symmetry": "Au (∥ c)", "relative_intensity": 2, "raman_active": false, "kinetic_energy": "O 99%", "motion": "bends IO₃ groups"}, {"frequency_cm-1": 667, "symmetry": "Eg", "relative_intensity": null, "raman_active": true, "kinetic_energy": "O 88%", "motion": "stretches I–O antisymmetrically"}, {"frequency_cm-1": 680, "symmetry": "Eu (⊥ c)", "relative_intensity": 100, "raman_active": false, "kinetic_energy": "O 89%", "motion": "stretches I–O antisymmetrically"}, {"frequency_cm-1": 706, "symmetry": "Au (∥ c)", "relative_intensity": 27, "raman_active": false, "kinetic_energy": "O 90%", "motion": "stretches I–O antisymmetrically"}, {"frequency_cm-1": 713, "symmetry": "Ag", "relative_intensity": null, "raman_active": true, "kinetic_energy": "O 90%", "motion": "stretches I–O"}, {"frequency_cm-1": 715, "symmetry": "Eg", "relative_intensity": null, "raman_active": true, "kinetic_energy": "O 88%", "motion": "stretches I–O antisymmetrically"}, {"frequency_cm-1": 729, "symmetry": "Eu (⊥ c)", "relative_intensity": 65, "raman_active": false, "kinetic_energy": "O 87%", "motion": "stretches I–O antisymmetrically"}, {"frequency_cm-1": 736, "symmetry": "Ag", "relative_intensity": null, "raman_active": true, "kinetic_energy": "O 89%", "motion": "stretches I–O antisymmetrically"}, {"frequency_cm-1": 778, "symmetry": "Eu (⊥ c)", "relative_intensity": 14, "raman_active": false, "kinetic_energy": "O 92%", "motion": "stretches I–O"}, {"frequency_cm-1": 786, "symmetry": "Eg", "relative_intensity": null, "raman_active": true, "kinetic_energy": "O 92%", "motion": "stretches I–O symmetrically"}, {"frequency_cm-1": 787, "symmetry": "Au (∥ c)", "relative_intensity": 9, "raman_active": false, "kinetic_energy": "O 92%", "motion": "stretches I–O"}, {"frequency_cm-1": 798, "symmetry": "Au (∥ c)", "relative_intensity": 3, "raman_active": false, "kinetic_energy": "O 91%", "motion": "stretches I–O antisymmetrically"}, {"frequency_cm-1": 805, "symmetry": "Ag", "relative_intensity": null, "raman_active": true, "kinetic_energy": "O 91%", "motion": "stretches I–O"}]}, "structure": {"cell": {"a": 9.829, "c": 14.155}, "sites": [["Tl", "6c", 0, 0, 0.1751], ["I", "18f", 0.0033, 0.2958, 0.5837], ["O", "18f", 0.0379, 0.1914, 0.2779], ["O", "18f", 0.0357, 0.7546, 0.5407], ["O", "18f", 0.0522, 0.2101, 0.9113]], "relaxed_in": "r²SCAN+rVV10", "starting_structure": "a calculated one from the Materials Project"}, "ground_state": {"method": "r²SCAN+rVV10", "program": "dft", "energy_above_hull_meV_per_atom": 0, "magnetic_order": "none"}, "notes_on_the_results": {"notes": ["The Born charges, as means over directions and each element's atoms, are 4.05 for Tl, 3.99 for I and −1.78 for O. A line's dipole needn't follow from the mean Born charges, since their principal values run from 2.65 to 4.75 for Tl, from 2.61 to 5.32 for I and from −3.19 to −0.78 for O."]}, "run_times": {"this_property": ["r²SCAN+rVV10 finite-difference Γ-point phonons with their ground state (26 atoms, 50 k-points): 5.8 min on 16 vCPUs (Intel Xeon).", "r²SCAN DFPT permittivity and Born charges with their ground state (26 atoms, 50 k-points, further k-points of its own for the field's response): 20 s on 16 vCPUs (AMD EPYC).", "Together these used 98 vCPU-minutes."]}}